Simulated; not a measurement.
{"formula": "Li4MnCr3(PO4)4", "space_group": "Pm", "property": "magnetic ordering temperature, exchange couplings and magnons", "method": {"name": "r²SCAN+U (U = 1.7 eV on Mn and 1 eV on Cr) fit to collinear orders' energies, with a classical Monte Carlo", "program": "The DFT code and UppASD 6.0.2", "known_error": "On oxides and fluorides with a U it was mostly too low, and came within a quarter of the measured ordering temperature for 7 of 9 in our first test but only 1 of 11 in a second, where it gave 0.1 to 2 times the measured one, and it was far too high for a ferromagnetic iodide."}, "notes": ["These values belong to the calculated collinear order, which may well not be the real one, and another order would have others.", "The couplings are from the energies of collinear orders, with the relaxed crystal held. 22 runs were made, in cells of up to 56 atoms. The k-meshes have 16 to 36 points.", "The Curie–Weiss temperature is much rougher than an ordering temperature, and can have the wrong sign where couplings compete.", "A coupling's neighbours are the number of such pairs that an atom of its first site has, on average.", "With a U the couplings and magnons may still be too strong. Classical spins order too low, which can hide that in the temperature.", "An element's sites are numbered as they come in the structure.", "The remaining notes are on the crystal's structure and ground state.", "In our tests on oxides, the gap in r²SCAN with a U missed measured ones by 0.5 eV on average, and was about as often too wide as too narrow.", "r²SCAN+U can choose the wrong magnetic order, or give one to a crystal that really has none."], "caution": "Some of these results are doubtful; see the notes after them.", "structure": {"cell": {"a": 4.716, "b": 6.249, "c": 10.14, "beta": 90.75}, "sites": [["Li", "2c", 0, 0.2467, 0], ["Li", "2c", 0.49, 0.2472, 0.5077], ["Mn", "1a", 0.4593, 0, 0.2205], ["Cr", "1a", 0.0524, 0, 0.7177], ["Cr", "1b", 0.5529, 0.5, 0.789], ["Cr", "1b", 0.9365, 0.5, 0.2886], ["P", "1a", 0.5869, 0, 0.9067], ["P", "1a", 0.9108, 0, 0.4135], ["P", "1b", 0.0754, 0.5, 0.5974], ["P", "1b", 0.4073, 0.5, 0.0961], ["O", "1a", 0.2344, 0, 0.4112], ["O", "1a", 0.2606, 0, 0.901], ["O", "1a", 0.7081, 0, 0.0488], ["O", "1a", 0.795, 0, 0.5558], ["O", "1b", 0.1812, 0.5, 0.4532], ["O", "1b", 0.3025, 0.5, 0.9507], ["O", "1b", 0.7327, 0.5, 0.1063], ["O", "1b", 0.7498, 0.5, 0.6048], ["O", "2c", 0.2102, 0.3022, 0.6641], ["O", "2c", 0.2743, 0.3005, 0.1613], ["O", "2c", 0.7144, 0.1981, 0.8383], ["O", "2c", 0.7758, 0.1958, 0.3429]], "relaxed_in": "r²SCAN+U (U = 1.7 eV on Mn and 1 eV on Cr)", "starting_structure": "a calculated one from the Materials Project"}, "values": {"curie_temperature_K": 14, "mean_field_temperature_K": 31, "curie_weiss_temperature_K": -28, "model_keeps_the_order": true, "magnon_bandwidth_meV": 3.8, "mean_spins_with_what_they_induce_μB": {"Mn": 5.0, "Cr1": 4.0, "Cr2": 4.0, "Cr3": 4.0}, "chief_couplings": [{"pair": "Mn–Cr3", "distance_Å": 3.91, "neighbours": 2, "spins": "opposed", "J_meV": -2.06}, {"pair": "Mn–Cr3", "distance_Å": 4.04, "neighbours": 2, "spins": "opposed", "J_meV": -1.95}, {"pair": "Cr1–Cr2", "distance_Å": 3.98, "neighbours": 2, "spins": "opposed", "J_meV": -1.34}, {"pair": "Cr1–Cr2", "distance_Å": 3.98, "neighbours": 2, "spins": "opposed", "J_meV": -1.32}, {"pair": "Mn–Mn", "distance_Å": 4.72, "neighbours": 2, "spins": "parallel", "J_meV": -0.06}, {"pair": "Cr1–Cr1", "distance_Å": 4.72, "neighbours": 2, "spins": "parallel", "J_meV": -0.11}, {"pair": "Cr2–Cr2", "distance_Å": 4.72, "neighbours": 2, "spins": "parallel", "J_meV": -0.15}, {"pair": "Cr3–Cr3", "distance_Å": 4.72, "neighbours": 2, "spins": "parallel", "J_meV": -0.07}, {"pair": "Cr2–Cr3", "distance_Å": 5.36, "neighbours": 1, "spins": "opposed", "J_meV": 0.27}, {"pair": "Cr2–Cr3", "distance_Å": 5.41, "neighbours": 1, "spins": "opposed", "J_meV": -0.07}, {"pair": "Cr2–Cr3", "distance_Å": 5.81, "neighbours": 1, "spins": "opposed", "J_meV": -0.33}, {"pair": "Cr1–Cr3", "distance_Å": 5.38, "neighbours": 2, "spins": "parallel", "J_meV": -0.24}, {"pair": "Mn–Cr2", "distance_Å": 5.4, "neighbours": 2, "spins": "parallel", "J_meV": 0.15}, {"pair": "Mn–Cr1", "distance_Å": 5.42, "neighbours": 1, "spins": "opposed", "J_meV": -0.32}, {"pair": "Mn–Cr1", "distance_Å": 5.73, "neighbours": 1, "spins": "opposed", "J_meV": -0.25}]}, "ground_state": {"method": "r²SCAN+U", "program": "dft", "energy_above_hull_meV_per_atom": 35, "magnetic_order": "ferrimagnetic", "kind_of_order_is_decided_in_this_method": false}, "notes_on_the_results": {"notes": ["They are fitted to E = −Σ J e·e over pairs of unit vectors, so a positive J favours parallel spins. There are 16 couplings, out to 5.8 Å, which take in those of longer bonds. Of the couplings, 1 is too small to tell from none, and taken as none. The fit misses the energies by 0.01 meV per spin, where those energies span 7.0 meV per spin.", "All of one atom's couplings add up to: Mn +8.79, Cr1 +5.18, Cr2 +5.44, Cr3 +7.53 meV. In such a sum each counts as positive where it favours this order. In the model, parallel spins lie 7.0 meV per spin above this order, with the structure held.", "In the model this order is stable against every small turn, so no spiral, canting or other order lies lower.", "In one direction its order has next to no stiffness, since its layers or chains are hardly coupled or since couplings cancel, and a lone layer or chain of such spins never quite orders. So the Monte Carlo's figure is only an estimate: the temperature at which the order spreads across the finite sample that was simulated, or across one of its layers. Whether and where the real crystal orders would depend on its anisotropy and on quantum fluctuations, which are left out. In a ferrimagnet the Curie–Weiss temperature describes only the susceptibility far above the transition, and says little about the transition itself.", "The magnons are from linear spin-wave theory without anisotropy, and the long waves' energy doesn't go as the square of their wavevector, so no stiffness is given for them.", "With the same couplings, quantum spins that all had one S would have mean-field and Curie–Weiss temperatures (S + 1)/S times as large as these classical ones. But the model's moments differ in size, and if the real spins do too, no such factor holds.", "The remaining notes are on the crystal's structure and ground state.", "The magnetic order is undecided, since the lowest states are too close to rank with confidence.", "The gap depends on the order: in r²SCAN+U and on the same k-points, another state, with opposed spins and no net moment, has a gap that is 0.14 eV wider."]}, "run_times": {"this_property": ["r²SCAN+U single point, 22 runs (spin-polarised): from 16 s (28 atoms, 36 k-points) to 44 s (56 atoms, 18 k-points) on 16 vCPUs (Intel Xeon), summing to 9.5 min.", "UppASD, classical Heisenberg Monte Carlo temperature scan with the model's ground state and spin waves (4 spins and 21 couplings per cell, supercells of some thousands of spins): 41 s on 16 vCPUs (Intel Xeon).", "Together these used 2.7 vCPU-hours."]}}